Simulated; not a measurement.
{"formula": "Al4SiC4", "space_group": "P6_3mc", "property": "large polarons", "method": {"name": "r²SCAN, by Fröhlich's model and Feynman's solution of it, from the band masses, the Born charges and the vibrations at Γ", "program": "dft", "known_error": "In our tests on six simple semiconductors and halides, the electrons' coupling lay within 20% of the value that follows from measurements in five (listed by Devreese, arXiv:cond-mat/0004497) and was half of it in CuCl (whose measured phonon we took from memory), and holes, edges of d or f bands and compounds of Pb, Bi or Po weren't tested."}, "notes": ["Masses are in electron masses, at the polar phonons' energy from each band edge, and α is the Fröhlich coupling. The model leaves out short-range forces, which can trap a carrier whatever its α.", "The remaining notes are on the crystal's structure and ground state.", "The gap in r²SCAN is typically 20 to 30% too narrow, by our tests."], "caution": "Some of these results are doubtful; see the notes after them.", "structure": {"cell": {"a": 3.276, "c": 21.687}, "sites": [["Al", "2a", 0, 0, 0], ["Al", "2b", "1/3", "2/3", 0.0849], ["Al", "2b", "1/3", "2/3", 0.3035], ["Al", "2b", "1/3", "2/3", 0.8956], ["Si", "2a", 0, 0, 0.1858], ["C", "2a", 0, 0, 0.1], ["C", "2a", 0, 0, 0.3488], ["C", "2b", "1/3", "2/3", 0.2132], ["C", "2b", "1/3", "2/3", 0.9836]], "relaxed_in": "r²SCAN", "starting_structure": "a measured one from the Crystallography Open Database"}, "values": {"electron_frohlich_coupling": 0.533, "electron_polaron_binding_meV": 48, "electron_polaron_mass_m_e": 0.39, "hole_frohlich_coupling": null, "hole_polaron_binding_meV": null, "hole_polaron_mass_m_e": null, "mean_longitudinal_polar_phonon_meV": 90}, "ground_state": {"method": "r²SCAN", "program": "dft", "energy_above_hull_meV_per_atom": 51, "magnetic_order": "none"}, "notes_on_the_results": {"notes": ["ε∞ is 7.13 and ε₀ is 14.5, and 1/ε∞ − 1/ε₀, as a mean over directions, is 0.0712. The longitudinal polar modes that screen most lie between 64 and 113 meV.", "Electrons, at M: the conductivity mass is 0.36, and α uses ⟨√m⟩² = 0.36. Summed over the polar modes, α is 0.53, and with a mean phonon of 90 meV the length √(ħ/2mω) is 10.9 Å. The polaron is bound by 48.1 meV, and its mass is 0.39.", "Holes, at Γ: by our interpolation, one of their bands is flat, or curves the other way, in some direction, so no mass is given, and the model isn't applied.", "Each band within 0.12 eV of an edge is calculated out to 0.4 Å⁻¹ from it, and interpolated smoothly between the calculated directions. The conductivity mass is from the carriers' mean squared speed in those bands, by Boltzmann's weights. Their kT is set to two fifths of the phonons' energy, so that a parabolic band's current would be carried at that energy.", "For the coupling and the range of masses, a band is taken as a parabola in each direction, which understates α and the polaron's mass where it flattens further out. Where it doesn't reach the phonons' energy, the parabola is fitted where it comes nearest to that, and is rough. In the coupling, a split-off band counts by its Boltzmann factor at 300 K, or is left out if it's over 0.04 eV away and flat in some direction. A polaron's mass is the conductivity mass times the factor that Feynman's whole solution gives for the ellipsoid that best fits its band.", "With so narrow a calculated gap, ε∞ and a light band's mass can be far off, and the polarons' values with them.", "The remaining notes are on the crystal's structure and ground state.", "Learned potentials relaxed some other structures of this formula and put them higher, and DFT didn't calculate them, so one may still be lower."]}, "run_times": {"this_property": ["r²SCAN DFPT Γ-point phonons, permittivity and Born charges with their ground state (18 atoms, 128 k-points, 128-point k-mesh for the field's response in a reduced basis): 3.4 min on 16 vCPUs (AMD EPYC).", "r²SCAN single point with band energies, 3 runs (18 atoms, 98 k-points): from 8 s (bands at 49 k-points) to 56 s (bands at 169 k-points) on 4 vCPUs, summing to 72 s.", "Together these used 59 vCPU-minutes."]}}